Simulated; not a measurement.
{"formula": "YAl3O6", "space_group": "C2/c", "property": "Seebeck coefficient against doping and temperature", "of": {"carriers": "holes"}, "method": {"name": "Boltzmann equation at a constant relaxation time, on HSE06's bands with spin–orbit coupling, as our own script fitted them to its levels and r²SCAN's", "program": "The DFT code and BoltzTraP2 26.3.1", "known_error": "In our only tests with gaps over 1 eV in r²SCAN, on three oxides and TiCoSb, whose gaps reach 2.2 eV, it fell short of all 14 measured coefficients, typically by a third."}, "notes": ["BoltzTraP2 interpolated the bands from 181 k-points that symmetry leaves distinct, and misses further points near the edges by about 2 meV.", "Each mass is that of one parabolic band with as many holes and the same conductivity or Seebeck coefficient.", "The values without an axis are for grains of all orientations side by side. In so low a symmetry the axes are the conductivity's principal ones, which are found anew at each doping and temperature.", "While one sign of carrier conducts, the coefficient depends on how the relaxation time changes with energy, and not on its length. The second set of values has scattering in proportion to the density of states, which in doped crystals missed measurements by more, nearly always falling short, and sometimes had the wrong sign.", "The highest power factor is sought among the dopings of 10¹⁷ to 10²¹ per cm³ that give the coefficient the carriers' own sign, and leave the Fermi level within 0.5 eV of the gap.", "Doping only moves the Fermi level in the static crystal's bands, which is crude at 10²¹ per cm³. Phonon drag and polarons are left out, and whether the crystal can be so doped or so heated isn't calculated.", "The remaining notes are on the crystal's structure and ground state.", "The gap in r²SCAN is typically 20 to 30% too narrow, by our tests."], "caution": "The crystal's structure or ground state is in some doubt; see the notes after the results.", "values": {"net_doping_per_cm3": [1e+18, 1e+19, 1e+20, 1e+21], "seebeck_coefficient_microvolt_per_K": {"300 K": [663, 465, 269, 93], "600 K": [736, 537, 340, 148], "900 K": [775, 577, 379, 184]}, "seebeck_coefficient_with_scattering_by_density_of_states_microvolt_per_K": {"300 K": [623, 426, 232, 57], "600 K": [691, 492, 295, 100], "900 K": [730, 532, 333, 136]}, "seebeck_coefficient_by_axis_microvolt_per_K": {"best conducting": {"300 K": [660, 462, 266, 94], "600 K": [737, 539, 341, 152], "900 K": [777, 579, 381, 186]}, "second": {"300 K": [672, 473, 276, 91], "600 K": [730, 532, 334, 136], "900 K": [765, 567, 369, 171]}, "third": {"300 K": [666, 467, 270, 91], "600 K": [736, 538, 340, 149], "900 K": [779, 581, 383, 190]}}, "conductivity_over_relaxation_time_1e18_per_ohm_m_s": {"300 K": [0.0096, 0.096, 0.97, 9.5], "600 K": [0.0086, 0.086, 0.85, 7.7], "900 K": [0.0068, 0.068, 0.67, 6.1]}, "conductivity_over_relaxation_time_by_axis_1e18_per_ohm_m_s": {"best conducting": {"300 K": [0.019, 0.19, 1.9, 18], "600 K": [0.017, 0.17, 1.7, 15], "900 K": [0.013, 0.13, 1.3, 12]}, "second": {"300 K": [0.0057, 0.057, 0.58, 6.0], "600 K": [0.0052, 0.052, 0.51, 4.6], "900 K": [0.0039, 0.039, 0.39, 3.4]}, "third": {"300 K": [0.0043, 0.044, 0.44, 4.3], "600 K": [0.0039, 0.039, 0.39, 3.5], "900 K": [0.0031, 0.031, 0.31, 2.8]}}, "fermi_level_below_the_valence_band_top_eV": {"300 K": [-0.14, -0.08, -0.01, 0.09], "600 K": [-0.33, -0.21, -0.09, 0.06], "900 K": [-0.54, -0.36, -0.18, 0.01]}, "conductivity_mass_in_electron_masses": {"300 K": [2.9, 2.9, 2.9, 3.0], "600 K": [3.3, 3.3, 3.3, 3.6], "900 K": [4.2, 4.2, 4.2, 4.7]}, "seebeck_mass_in_electron_masses": {"300 K": [3.7, 3.7, 3.7, 3.3], "600 K": [3.3, 3.3, 3.2, 3.0], "900 K": [3.0, 3.0, 2.9, 2.8]}, "highest_power_factor_over_relaxation_time_1e10_W_per_m_K2_s": {"300 K": 9.6, "600 K": 17, "900 K": 20}, "doping_at_that_power_factor_per_cm3": {"300 K": 4e+20, "600 K": 7e+20, "900 K": 1e+21}, "seebeck_coefficient_at_that_power_factor_microvolt_per_K": {"300 K": 149, "600 K": 176, "900 K": 187}, "gap_of_these_bands_eV": 6.25}, "structure": {"cell": {"a": 9.83, "b": 8.524, "c": 5.253, "beta": 104.29}, "sites": [["Y", "4e", 0, 0.1819, 0.25], ["Al", "4e", 0, 0.5869, 0.25], ["Al", "8f", 0.2141, 0.1011, 0.7844], ["O", "8f", 0.1015, 0.4113, 0.1199], ["O", "8f", 0.1255, 0.2711, 0.6566], ["O", "8f", 0.1399, -0.0329, 0.5326]], "relaxed_in": "r²SCAN", "starting_structure": "a calculated one from the Alexandria database"}, "ground_state": {"method": "r²SCAN", "program": "dft", "energy_above_hull_meV_per_atom": 42, "magnetic_order": "none"}, "notes_on_the_results": {"notes": ["The bands are r²SCAN's, corrected by a fit to HSE06's own levels at 40 k-points. Near the edges the fit misses a point that is left out of it by about 2 meV, on average.", "The bands have a gap of 6.25 eV, against a gap of 5.25 eV in r²SCAN with spin–orbit coupling.", "Within 0.3 eV of their top, the valence bands have maxima at the zone-boundary point k = (1, 0, 0) (one valley). Here k is in the reciprocal axes of the conventional cell. Valleys with a barrier of under 15 meV between them count as one.", "The remaining notes are on the crystal's structure and ground state.", "The crystal's relaxation moved far from the starting structure."]}, "run_times": {"this_property": ["r²SCAN+SOC single point with band energies, 5 runs (20 atoms, 48 k-points): from 11 s (bands at 8 k-points) to 42 s (bands at 131 k-points) on 16 vCPUs (AMD EPYC), summing to 1.7 min.", "Gaussian-process model of a hybrid's correction to the bands, 3 runs: 1 to 2 s each on 4 vCPUs (AMD EPYC), summing to 5 s.", "HSE06+SOC single point with band energies, 2 runs (20 atoms, 18 k-points, light settings): 60 s (bands at 18 k-points) and 70 s (bands at 14 k-points) on 16 vCPUs (AMD EPYC).", "BoltzTraP2, band interpolation and Boltzmann transport (20 atoms, 11 bands, 181 irreducible k-points): 5 s on 4 vCPUs (AMD EPYC).", "BoltzTraP2, band interpolation and search for valleys (20 atoms, 11 bands, 181 irreducible k-points): 2 s on 4 vCPUs (AMD EPYC).", "Together these used 62 vCPU-minutes."]}}